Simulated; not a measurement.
{"formula": "Mn2RhAu", "space_group": "Pmmm", "property": "Mössbauer parameters", "of": {"nucleus": "197Au"}, "method": {"name": "r²SCAN", "program": "dft", "known_error": "Those of linear gold(I) were 11 to 38% too small, and those of square-planar gold(III) up to 1.9 mm/s off, most of all where the measured one is near zero. These runs use the DFT code's usual PAW data, as the ground state did."}, "notes": ["The hyperfine field rests on the calculated magnetic order, leaves out its orbital and dipolar parts, which can be as large, and isn't given as a value. It has hardly been tested at this nucleus, and may be several times off.", "Spin–orbit coupling is left out, which can move the gradients at and beside Au. In our tests it moved some heavy elements' by next to nothing, and Bi's in Bi₂Se₃ by over half.", "The gradients are those of the magnetic state, whose order, uneven filling of the orbitals or slight distortion can give a site a gradient or an asymmetry that the structure's symmetry forbids.", "The line was fitted to shifts from −1.47 to +2.45 mm/s, so one outside that range may be further off.", "The remaining notes are on the crystal's structure and ground state.", "r²SCAN can give a metal moments that are too large, or that the real one lacks, and can choose the wrong order.", "r²SCAN's large moments on Mn made several metals' volumes over 5% too large in our tests."], "values": {"sites": {"Au": {"isomer_shift_mm_per_s": null, "quadrupole_splitting_mm_per_s": -1.82, "Vzz_1e21_V_per_m2": -16.4, "asymmetry": 0.56, "Vzz_axis": "along c (towards a neighbouring Rh)", "contact_hyperfine_field_T": null}}}, "structure": {"cell": {"a": 2.895, "b": 3.619, "c": 5.702}, "sites": [["Mn", "2q", 0, 0, 0.2327], ["Rh", "1f", 0.5, 0.5, 0], ["Au", "1h", 0.5, 0.5, 0.5]], "relaxed_in": "r²SCAN", "starting_structure": "a calculated one from the Alexandria database"}, "ground_state": {"method": "r²SCAN", "program": "dft", "energy_above_hull_meV_per_atom": 0, "magnetic_order": "antiferromagnetic"}, "notes_on_the_results": {"notes": ["The parameters are for atoms at rest. Velocities are for the γ ray of 77.3 keV. The splitting has the sign of eQVzz, for the ground level's tabulated quadrupole moment Q of +547 mb (Stone, IAEA, INDC(NDS)-0833, 2021).", "At Au the isomer shift comes out as +3.16 mm/s.", "At Au the calculation gives a contact hyperfine field of zero.", "By Löwdin's projections in the DFT code, Au's d orbitals hold 9.67 electrons, and dxy + dx²−y² − (dxz + dyz)/2 − dz² is +0.03, with z along the axis of Vzz. These counts move charge from anions to cations, so they compare only between sites with like neighbours, and to about 0.03 electron. A positive imbalance makes Vzz more positive, but uneven p orbitals, which aren't counted, often outweigh it.", "The isomer shift is against a source in Pt, from the density at the nucleus by a straight line that is fitted to the measured shifts of 12 sites. It misses those by nearly a fifth of their range, so the shift isn't given as a value.", "The remaining notes are on the crystal's structure and ground state.", "The crystal's relaxation began in space group P4/mmm with 4 atoms in the primitive cell, and didn't keep that symmetry."]}, "run_times": {"this_property": ["r²SCAN single point with electric field gradients (8 atoms, 3,200 k-points, spin-polarised): 51 s on 16 vCPUs (Intel Xeon).", "r²SCAN single point with electric field gradients on a coarser k-mesh as a check (8 atoms, 1,536 k-points, spin-polarised): 35 s on 16 vCPUs (Intel Xeon).", "r²SCAN single point (8 atoms, 720 k-points, spin-polarised): 33 s on 16 vCPUs (AMD EPYC).", "Together these used 32 vCPU-minutes."]}}